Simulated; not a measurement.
{"formula": "CuC4N2H4Cl2", "space_group": "C2/m", "property": "surface energy and band edges", "of": {"face": "(2 0 -1)", "termination": "2 H, with 2 C at 0.67 Å beneath it as cut"}, "method": {"name": "r²SCAN+rVV10 on a slab, with HSE06 for the band edges that are marked so", "program": "dft", "known_error": "Magnets with a gap are untested, and on ten faces of other crystals ionisation energies were on average 0.8 eV too low in r²SCAN and 0.4 eV off in HSE06, and up to 1.7 and 1.1 too low."}, "notes": ["The slab was started in the crystal's magnetic order, and no other was tried at the face.", "The band edges are the crystal's own, and leave out the face's states in the gap.", "Layers, chains or molecules can stay where the learned potential left them, with forces under the limit, so the outer atoms' moves are unsure.", "The moments are sizes, for each element's outermost atoms, however deep those lie. Each is within a sphere whose radius is about 0.4 of its atom's shortest bond, so a change in that bond at the face changes the value by that alone.", "The cut breaks 4.5 Cu–Cl (2.86 Å) bonds per nm², for the two new faces together.", "The slab's atoms weren't shaken in DFT, so any distortion that orders the orbitals at the face may have been missed. In our tests with a U on six faces whose ions have a choice of orbitals, shaking lowered two surface energies, by 12 and 23%.", "The slab is bare and stoichiometric. A learned potential (PET-OMat) chose its cut and starting positions, from which r²SCAN+rVV10 relaxed it, with its middle held. A reconstruction may have been missed.", "The remaining notes are on the crystal's structure and ground state.", "r²SCAN binds monovalent Cu in halides too weakly against divalent Cu and the metal, by 0.3 to 0.5 eV for each Cu atom in our tests against measurement. So it makes the real CuCl, CuBr and CuI unstable, and halides with less Cu too stable.", "Without a U, the gap in r²SCAN+rVV10 of a compound with moments on an open d shell can be several times too narrow.", "r²SCAN+rVV10 can choose the wrong magnetic order, or give one to a crystal that really has none."], "values": {"surface_energy_J_per_m2": 0.23, "ionisation_energy_eV": 6.14, "electron_affinity_eV": 4.74, "ionisation_energy_hse06_eV": 7.02, "electron_affinity_hse06_eV": 3.85, "gap_at_face_eV": 1.28, "filled_surface_states_above_valence_top_eV": 0.12, "tensile_surface_stress_averaged_over_directions_N_per_m": 0.1, "outer_atoms_move_out_from_slab_middle_A": {"H": -0.29}, "moment_within_spheres_of_topmost_atoms_μB": {"Cu": 0.6}, "their_moment_within_spheres_in_the_crystal_μB": {"Cu": 0.6}}, "structure": {"cell": {"a": 11.844, "b": 6.785, "c": 3.653, "beta": 96.85}, "sites": [["Cu", "2a", 0, 0, 0], ["C", "8j", 0.0922, 0.3979, 0.9353], ["N", "4g", 0, 0.2964, 0], ["H", "8j", 0.1664, 0.316, 0.8782], ["Cl", "4i", 0.1523, 0, 0.4487]], "relaxed_in": "r²SCAN+rVV10", "starting_structure": "a measured one from the Crystallography Open Database", "slab": {"atoms": 156, "thickness_A": 19.6, "surface_cell": {"a": 7.4, "b": 12.12, "gamma": 84.4}}}, "ground_state": {"method": "r²SCAN+rVV10", "program": "dft", "energy_above_hull_meV_per_atom": 218, "magnetic_order": "antiferromagnetic"}, "run_times": {"this_property": ["The learned potential PET-OMat, first guess at the structure, which DFT may not use (26 atoms): 14 s on 4 vCPUs (Intel Xeon).", "The learned potential PET-OMat, screening and relaxations of candidate slabs, 5 runs: from 9 s (at most 96 atoms) to 17 min (at most 200 atoms, 7 faces) on 16 vCPUs (AMD EPYC), summing to 31 min.", "r²SCAN+rVV10 relaxation in a fixed cell, 6 runs (spin-polarised, cell with vacuum): from 39 s (78 atoms, 6 k-points, 7 steps) to 1.9 min (130 atoms, 6 k-points, 5 steps) on 16 vCPUs, summing to 7.0 min.", "r²SCAN+rVV10 single point, 12 runs (spin-polarised): from 7 s (26 atoms, 45 k-points) to 76 s (156 atoms, 6 k-points, cell with vacuum) on 16 vCPUs, summing to 5.1 min.", "r²SCAN+rVV10 single point with band energies, 4 runs (spin-polarised): from 6 s (26 atoms, 3×3×3 k-mesh, bands at 1 k-point) to 3.6 min (156 atoms, 6 k-points, bands at 17 k-points, cell with vacuum) on 16 vCPUs, summing to 8.1 min.", "HSE06 single point with band energies (26 atoms, 3×3×3 k-mesh, bands at 4 k-points, spin-polarised): 47 s on 16 vCPUs (AMD EPYC).", "HSE06 single point, 3 runs (spin-polarised, cell with vacuum): from 60 s (52 atoms, 4 k-points) to 3.5 min (78 atoms, 4 k-points) on 16 vCPUs, summing to 5.8 min.", "Together these used 15 vCPU-hours.", "These runs were for 3 cuts of its faces together."]}}